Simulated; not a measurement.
{"formula": "Sr2Pd2Zn3", "space_group": "C2/m", "property": "plasma frequency and Fermi velocity", "method": {"name": "r²SCAN", "program": "The DFT code and BoltzTraP2 26.3.1", "known_error": "In our tests on 28 metals, its plasma frequencies missed the measured ones by 13% in the median and were mostly too high, most of all in the magnets Fe and FeSn, at 1.7 and 2.6 times the measured."}, "notes": ["BoltzTraP2 interpolated the bands from 2732 irreducible k-points. The sums over the Fermi surface are at 300 K, without spin–orbit coupling. The plasma frequency is Drude's, unscreened. All electrons are taken to have one mean free path λ, which isn't calculated. Correlations that make electrons heavier are left out."], "values": {"plasma_frequency_eV": 4.29, "rms_fermi_velocity_1e5_m_per_s": 5.86, "resistivity_times_mean_free_path_1e-16_ohm_m2": 16.8, "lowest_plasma_frequency_eV": 3.48, "highest_plasma_frequency_eV": 4.68, "resistivity_times_mean_free_path_along_best_axis_1e-16_ohm_m2": 14.5, "resistivity_times_mean_free_path_along_worst_axis_1e-16_ohm_m2": 22.4}, "structure": {"cell": {"a": 10.99, "b": 4.128, "c": 7.546, "beta": 116.96}, "sites": [["Sr", "4i", 0.3656, 0, 0.2382], ["Pd", "4i", 0.3702, 0, 0.7982], ["Zn", "2a", 0, 0, 0], ["Zn", "4i", 0.1604, 0, 0.4338]], "relaxed_in": "r²SCAN", "starting_structure": "a calculated one from the Alexandria database"}, "ground_state": {"method": "r²SCAN", "program": "dft", "energy_above_hull_meV_per_atom": 3, "magnetic_order": "none"}, "notes_on_the_results": {"notes": ["The plasma frequency is 4.68 eV along b, 4.60 at 23° from [101] and 3.48 along [10−1], with a root mean square of 4.29. On their own k-mesh, these sums have 0.45 states per eV and atom at the Fermi level.", "The resistivity times λ is 14.5 × 10⁻¹⁶ Ω m² at 17° from [101], 15.5 along b and 22.4 at 6° from [10−1], with a harmonic mean of 16.8."]}, "run_times": {"this_property": ["r²SCAN single point with band energies, 8 runs (7 atoms, 288 k-points): from 12 s (bands at 137 k-points) to 24 s (bands at 1,366 k-points) on 16 vCPUs (AMD EPYC), summing to 2.1 min.", "BoltzTraP2, band interpolation and Boltzmann transport, 4 runs (7 atoms, 4 bands): from 6 s (137 irreducible k-points) to 43 s (2,732 irreducible k-points) on 4 vCPUs (AMD EPYC), summing to 68 s.", "Together these used 39 vCPU-minutes."]}}